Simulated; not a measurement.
{"formula": "MgNbOsAl", "space_group": "F-43m", "property": "orbital make-up of the electronic states", "method": {"name": "r²SCAN, with Löwdin's projections of the states", "program": "our DFT code", "known_error": "In our tests on 61 crystals, our DFT code and VASP agreed within 0.05 eV on a centre and 1 point on a share nine times in ten, but another choice of orbitals often changes a share by 10 to 60% of itself, and typically moves a centre by 0.1 eV, or by 0.3 for an early metal's d and 0.7 for a metal's p."}, "notes": ["Our DFT code projects the states on free atoms' orbitals, made orthogonal by Löwdin's method, and our own script averages over energy, so counts and shares are approximate.", "A shell's centre is the mean energy of the middle 80% of its filled states, over all its element's atoms, and its marks are the means around their 10% and 90% points. Its count includes its share of the bonds, so a formally empty shell has one too.", "Energies are from the valence-band top, and states are counted down to −12 eV, or −17 for Nb 4d and Al 3p. A shell may have gaps between its marks, so its centre is a mean and needn't be a level. Weight in a distant band can pull a mark far out, and the centre too.", "The shares of the highest filled and the lowest empty state are means over any states that are degenerate with them. Those within 0.3 eV can differ, since a flatter band nearby can outweigh that state.", "The rest of the states lies in shells that aren't named, such as most elements' outer s, or in no orbital, as between the atoms. Most metals' empty p shells aren't projected on, so their neighbours' counts and shares take in part of that weight.", "These states are calculated without spin–orbit coupling, which would split Os 5d.", "The remaining notes are on the crystal's structure and ground state.", "In an intermetallic compound, boride, carbide or silicide of a transition metal, the gap in r²SCAN can be too wide as well as too narrow."], "structure": {"cell": {"a": 6.285}, "sites": [["Mg", "4a", 0, 0, 0], ["Nb", "4c", 0.25, 0.25, 0.25], ["Os", "4b", 0.5, 0.5, 0.5], ["Al", "4d", 0.75, 0.75, 0.75]], "relaxed_in": "r²SCAN", "starting_structure": "a calculated one from the Open Quantum Materials Database"}, "values": {"filled_shells": {"Nb 4d": {"electrons_per_atom": 4.6, "centre_eV": -2.36, "lower_mark_eV": -5.0, "upper_mark_eV": -0.7}, "Os 5d": {"electrons_per_atom": 7.2, "centre_eV": -2.55, "lower_mark_eV": -4.4, "upper_mark_eV": -1.1}, "Al 3p": {"electrons_per_atom": 2.7, "centre_eV": -3.12, "lower_mark_eV": -5.6, "upper_mark_eV": -0.7}}, "shares_within_0.3_eV_of_the_valence_band_top_percent": {"Os 5d": 36, "Nb 4d": 32, "Al 3p": 19, "the rest": 13}, "shares_within_0.3_eV_of_the_conduction_band_bottom_percent": {"Nb 4d": 87, "Al 3p": 5, "Os 5d": 3, "the rest": 5}, "shares_of_the_highest_filled_state_percent": {"Os 5d": 40, "Nb 4d": 34, "Al 3p": 11, "the rest": 15}, "shares_of_the_lowest_empty_state_percent": {"Nb 4d": 97, "the rest": 3}}, "ground_state": {"method": "r²SCAN", "program": "our DFT code", "energy_above_hull_meV_per_atom": 6, "magnetic_order": "none"}, "run_times": {"this_property": ["Our DFT code, r²SCAN single point with density of states (4 atoms, 8×8×8 k-mesh, 15×15×15 k-mesh for the density of states): 19 s on 4 vCPUs (Intel Xeon)."]}}